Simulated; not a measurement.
{"formula": "PoO2", "space_group": "Fm-3m", "property": "point defect", "of": {"defect": "interstitial O"}, "method": {"name": "DD-RSH-CAM supercell at one k-point, with the atoms held where r²SCAN left them after a search in PBEsol, and corrected for its size", "program": "VASP 6.6.1, with our DFT code for the band gap and the permittivities, and pydefect 0.10.1 for the correction", "known_error": "This sort of defect wasn't checked systematically, but donors' levels deeper than 0.1 eV were 0.4 eV from measured ones on average, and anion vacancies' 0.2 eV."}, "notes": ["Charges from +4 to −2 were calculated, in a supercell of 60 atoms whose images lie 10.2 Å apart. There, at one mean-value k-point, away from Γ, VASP relaxed 20 defect structures with PBEsol, and then, with r²SCAN, the best at each charge that the defect held. A relaxation stops, often at its first step in the second functional, once it is predicted to gain under 4 meV more in the first or 8 meV in the second, and that gain is counted. One that runs out of steps may have up to 50 meV left. The size correction (after Kumagai and Oba) uses a static permittivity of over 200.", "Each charge's spin was chosen at a k-point that splits degenerate levels, and in PBEsol unless another came close there, so a higher one may be the true one. Only the nearest neighbours are listed, so longer bonds may be left out.", "The remaining notes are on the crystal's structure and ground state.", "A real form can lie above another if it is made at high pressure or temperature. DFT can also misrank two forms, as r²SCAN puts rutile above anatase, and hcp Co above bcc.", "Nearly all the compounds of Po from which the hull is built are copies of like elements' compounds, so a missing competing phase is likelier than usual.", "Without spin–orbit coupling, the gap in r²SCAN of a compound of Pb, Bi or Po can be far wider than the real one, as it is in PbTe and Bi₂Te₃.", "With spin–orbit coupling a gap in r²SCAN is usually too narrow, so it needn't be nearer the real one than the gap without."], "caution": "Some of these results are doubtful; see the notes after them.", "structure": {"cell": {"a": 5.453}, "sites": [["Po", "4a", 0, 0, 0], ["O", "8c", 0.25, 0.25, 0.25]], "relaxed_in": "r²SCAN", "starting_structure": "a measured one from the Crystallography Open Database"}, "values": {"host_band_gap_eV": 2.83, "stable_charges": [4, 2, 1, 0, -2], "transition_levels": [{"charges": "+4/+2", "above_valence_band_eV": 0.9, "below_conduction_band_eV": 1.93}, {"charges": "+2/+1", "above_valence_band_eV": 0.95, "below_conduction_band_eV": 1.88}, {"charges": "+1/0", "above_valence_band_eV": 0.95, "below_conduction_band_eV": 1.87}, {"charges": "0/-2", "above_valence_band_eV": 0.99, "below_conduction_band_eV": 1.84}]}, "ground_state": {"method": "r²SCAN", "program": "our DFT code", "energy_above_hull_meV_per_atom": 73, "magnetic_order": "none"}, "notes_on_the_results": {"notes": ["VASP then ran DD-RSH-CAM on eight of the defect's structures and on the perfect cell, with the atoms held. Those are the states that were stable in r²SCAN or might become so, and the hybrid hasn't tested any other charge. The valence-band top is the perfect cell's highest level, moved by r²SCAN's step from its k-point to the true top, and the gap of 2.8 eV is DD-RSH-CAM's by our DFT code. These values leave out spin–orbit coupling, which narrows the ground state's gap by 0.62 eV. DD-RSH-CAM's share of exact exchange falls from 100% at short range to 13% at long range, which is the inverse of the crystal's electronic permittivity, and is half way between at 0.3 Å.", "As the Fermi level rises through the gap, the defect's charge goes from +4 to +2, then +1, then 0, then −2. (+4/+2) lies 0.90 eV above the valence-band top and 1.93 eV below the conduction-band bottom. It takes more than one electron at once (negative U), and there the charge +3 lies 0.12 eV higher. (+2/+1) lies 0.95 eV above the valence-band top and 1.88 eV below the conduction-band bottom. (+1/0) lies 0.95 eV above the valence-band top and 1.87 eV below the conduction-band bottom. (0/−2) lies 0.99 eV above the valence-band top and 1.84 eV below the conduction-band bottom. It takes more than one electron at once (negative U), and there the charge −1 lies 0.56 eV higher.", "Counting from the valence-band top, the study from r²SCAN's energies, in HSE06's gap of 2.6 eV, has (+4/−2) at 0.72 eV. That puts (+4/−2) 1.87 eV below HSE06's conduction-band bottom.", "At a charge of −2, it has 3 Po at 2.18 to 2.35 Å and 7 O at 2.35 to 2.60 Å. At a charge of 0, it has 1 O at 1.43 Å, and 2 O atoms have moved 0.6 to 0.8 Å away from it. At a charge of +1, with one unpaired electron and 74% of the atoms' spin on six O and one Po, it has 1 O at 1.40 Å, and one O atom has moved 0.9 Å away from it. At a charge of +2, it has 1 O at 1.41 Å, and one O atom has moved 1.0 Å away from it. At a charge of +4, it has 1 O at 1.38 Å, and one O atom has moved 1.0 Å away from it.", "At a charge of +3, DD-RSH-CAM leaves a force of 1.5 eV/Å, net of any in the perfect cell, on an atom of a localised state that misses being stable by 0.12 eV, so that state might gain up to some tenths of an eV by relaxing.", "The charge +1 is stable by only 0.01 eV, which is within this method's error, so it may not be stable at all. In our tests on nine oxides of Zn, Cd or main-group metals, DD-RSH-CAM's gap was always wider than the measured one, by 0.7 eV on average. So this gap may be too wide, and levels may lie nearer one edge or both than is given.", "The remaining notes are on the crystal's structure and ground state.", "Its volume ends 9% smaller than in the measured structure from which it began, which is beyond the usual error.", "The crystal lies 73 meV per atom above another structure of this formula, one built by analogy with a form of TeO₂, in space group Pbca."]}, "run_times": {"this_property": ["Our DFT code, r²SCAN DFPT permittivity and Born charges with their ground state (3 atoms, 6×6×6 k-mesh, 6×6×6 k-mesh for the field's response in a reduced basis, 10×10×10 k-mesh for the sum of the electric susceptibility): 26 s on 4 vCPUs (AMD EPYC).", "Our DFT code, RPA@r²SCAN dielectric matrix at one q-point with its ground state (3 atoms, 2×2×2 k-mesh, 364 empty bands, 150 eV screening cutoff): 3 s on 4 vCPUs (Intel Xeon).", "Our DFT code, DD-RSH-CAM single point (3 atoms, 6×6×6 k-mesh): 8 s on 16 vCPUs (Intel Xeon).", "Our DFT code, DD-RSH-CAM's screened stand-in single point with band energies (3 atoms, 6×6×6 k-mesh, bands at 2 k-points): 6 s on 16 vCPUs (AMD EPYC).", "Our DFT code, r²SCAN single point (3 atoms, 6×6×6 k-mesh): 2 s on 4 vCPUs (AMD EPYC).", "Our DFT code, HSE06 single point with band energies (3 atoms, 6×6×6 k-mesh, bands at 2 k-points): 9 s on 16 vCPUs (AMD EPYC).", "Our DFT code, r²SCAN single point with band energies (3 atoms, 432 k-points, bands at 4 k-points): 2 s on 4 vCPUs (AMD EPYC).", "Our DFT code, r²SCAN DFPT Γ-point phonons, permittivity and Born charges with their ground state (3 atoms, 6×6×6 k-mesh, 6×6×6 k-mesh for the field's response in a reduced basis, 10×10×10 k-mesh for the sum of the electric susceptibility): 22 s on 4 vCPUs (Intel Xeon 6975P-C).", "Our DFT code, r²SCAN DFPT Γ-point phonons with their ground state (3 atoms, 1,024 k-points): 1.9 min on 4 vCPUs (AMD EPYC 7R43).", "pydefect, finite-size charge corrections, 38 runs: 1 to 3 s each on 4 vCPUs (AMD EPYC), summing to 82 s.", "Its runs, timed or not, include those on the perfect crystal, and the semilocal search for the defect's structures."]}}